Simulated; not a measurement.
{"material": "NbGa₃ on ZnSe(001)", "family": "metallic compounds on III–V and II–VI semiconductors", "design": {"semiconductor": "ZnSe", "face": "(001)", "contact": "NbGa3"}, "name": "NbGa₃ on ZnSe(001)", "semiconductor": "ZnSe", "semiconductor_face": "(001)", "contact": "NbGa3", "contact_structure": "relaxed from COD 8107412", "contact_space_group": "I4/mmm", "spin": "none, so any magnetic order is left out", "terminating_element": null, "segregated_element": null, "method": "Periodic cells of alternating semiconductor and contact, each with two interfaces and its own orientation of the contact, which takes the strain. The learned potential PET-MAD chose each cell's endings and arrangement. Our DFT code then relaxed all but the semiconductor's middle in r²SCAN (PAW, 480 eV). A barrier joins r²SCAN's Fermi level to the bulk's HSE06 band edges through the electrostatic potential in that middle, with spin–orbit coupling in the valence edge. It and the interface energy are means of the cell's two interfaces. The interface energy is against the bulk semiconductor and the strained contact, whose strain energy is the learned potential's, at the chemical potentials given, which are in the middle of any range that is left free, and against the pure element for any added atoms. That with no reservoir has each cell at the potentials that favour it least, of those that the two crystals allow. A relaxation has settled once its forces are under 0.12 eV/Å and the next step promises under 0.03 eV, or once they are under 0.35 eV/Å and two steps have gained under 0.03 eV.", "check_against_measurements": {"summary": "This method failed its comparison with measurements on such contacts. Against 47 published barriers of cleanly laid contacts on III–V crystals, nearly all pure metals and two on an antimony-covered face, it was 0.30 eV off (root mean square), and 0.19 eV too low on average. The difference between two contacts on one crystal was 0.22 eV off, which is worse than the 0.17 eV of predicting none, though the difference between two semiconductors under one metal did beat that. These compounds, the ordered alloys and interface energies are unchecked. So these values are this method's, and aren't known to be a real contact's.", "properties": {}}, "notes": ["every interface is clean and at 0 K; the search lets the outer 3 to 4 Å of each crystal mix, which for a reactive metal can take up most or all of the contact, as that may be only 11 Å thick", "the search is short and can miss the lowest arrangement, and the barriers have no image lowering or band bending", "the k-mesh is shifted to leave out the zone's centre, so states at a band's very edge aren't sampled; a negative barrier means that the Fermi level lies in the band, and its size is rough", "VASP supplied the band edges' small steps from the k-mesh to the true extrema, and the spin–orbit shift", "the comparison with measurements above has no II–VI crystal; in a separate one, electron barriers on ZnS, ZnTe and CdTe were nearly 0.4 eV too low"], "caution": "Some of these results are doubtful; see the notes after them.", "electron_barrier_eV": 0.76, "hole_barrier_eV": 1.53, "hse06_band_gap_eV": 2.29, "interface_energy_J_per_m2": 1.08, "interface_energy_with_no_reservoir_J_per_m2": 1.83, "values_are": "means over the cells", "cells_without_a_result": 0, "barrier_standard_error_eV": 0.28, "barrier_standard_error_is": "from these cells' scatter", "chemical_potentials_against_the_elements_eV": {"Zn": -0.85, "Se": -0.85, "Nb": -0.69, "Ga": -0.23}, "cells": [{"contact_face": "(001)", "contact_strains_percent": [5.7, 5.7], "area_angstrom2": 64.2, "formula": "Ga40Nb16Se36Zn32", "electron_barrier_eV": 0.48, "hole_barrier_eV": 1.81, "interface_energy_J_per_m2": 1.07, "k_mesh": [4, 4, 1], "largest_force_eV_per_angstrom": 0.052, "relaxation_settled": true, "thickest_mixed_layer_angstrom": 0.0, "contact_atoms": 56, "contact_atoms_over_3.6_angstrom_from_the_semiconductors": 40, "structure_from_the_learned_potential": {"lattice_angstrom": [[8.015, 0.0, 0.0], [0.0, 8.015, 0.0], [-0.002, 3.997, 39.62]], "species": ["Ga", "Ga", "Ga", "Ga", "Ga", "Ga", "Ga", "Ga", "Ga", "Ga", "Ga", "Ga", "Nb", "Nb", "Nb", "Nb", "Se", "Se", "Se", "Se", "Zn", "Zn", "Zn", "Zn", "Se", "Se", "Se", "Se", "Zn", "Zn", "Zn", "Zn", "Se", "Se", "Se", "Se", "Zn", "Zn", "Zn", "Zn", "Se", "Se", "Se", "Se", "Zn", "Zn", "Zn", "Zn", "Se", "Se", "Se", "Se", "Zn", "Zn", "Zn", "Zn", "Se", "Se", "Se", "Se", "Zn", "Zn", "Zn", "Zn", "Se", "Se", "Se", "Se", "Zn", "Zn", "Zn", "Zn", "Se", "Se", "Se", "Se", "Zn", "Zn", "Zn", "Zn", "Se", "Se", "Se", "Se", "Nb", "Nb", "Nb", "Nb", "Ga", "Ga", "Ga", "Ga", "Ga", "Ga", "Ga", "Ga", "Ga", "Ga", "Ga", "Ga", "Nb", "Nb", "Nb", "Nb", "Ga", "Ga", "Ga", "Ga", "Ga", "Ga", "Ga", "Ga", "Ga", "Ga", "Ga", "Ga", "Nb", "Nb", "Nb", "Nb", "Ga", "Ga", "Ga", "Ga"], "cartesian_positions_angstrom": [[4.002, 2.026, -15.582], [8.009, 6.033, -15.582], [4.002, 6.033, -15.582], [8.009, 2.026, -15.582], [6.006, 0.02, -15.538], [6.006, 4.028, -15.538], [1.999, 0.02, -15.538], [1.998, 4.028, -15.538], [6.021, 6.031, -13.467], [2.014, 2.024, -13.467], [6.021, 2.024, -13.466], [2.014, 6.031, -13.466], [4.018, 0.018, -13.402], [0.01, 4.024, -13.402], [4.018, 4.025, -13.402], [0.011, 0.016, -13.402], [0.003, 6.017, -11.413], [4.01, 6.018, -11.413], [4.01, 2.011, -11.412], [0.003, 2.01, -11.412], [6.013, 6.01, -9.904], [2.006, 6.01, -9.904], [6.013, 2.003, -9.904], [2.006, 2.003, -9.904], [6.012, 8.015, -8.518], [6.012, 4.008, -8.518], [2.005, 8.015, -8.518], [2.005, 4.008, -8.518], [0.001, 4.009, -7.08], [4.008, 0.002, -7.08], [8.015, 0.002, -7.08], [4.008, 4.009, -7.08], [4.007, 6.012, -5.678], [4.007, 2.005, -5.678], [-0.0, 6.012, -5.678], [-0.0, 2.005, -5.678], [6.011, 2.004, -4.25], [6.011, 6.011, -4.25], [2.004, 2.004, -4.25], [2.004, 6.011, -4.25], [6.011, 4.007, -2.834], [6.011, 8.014, -2.834], [2.004, 4.007, -2.834], [2.004, 8.014, -2.834], [0.0, 8.014, -1.417], [0.0, 4.007, -1.417], [4.007, 8.014, -1.417], [4.007, 4.007, -1.417], [0.0, 2.004, 0.0], [0.0, 6.011, 0.0], [4.007, 2.004, 0.0], [4.007, 6.011, 0.0], [2.004, 6.011, 1.417], [2.004, 2.004, 1.417], [6.011, 6.011, 1.417], [6.011, 2.004, 1.417], [2.004, 8.014, 2.834], [2.004, 4.007, 2.834], [6.011, 8.014, 2.834], [6.011, 4.007, 2.834], [4.007, 4.007, 4.25], [4.007, 8.014, 4.25], [0.0, 4.007, 4.25], [0.0, 0.0, 4.25], [4.005, 6.01, 5.678], [4.005, 2.003, 5.678], [-0.003, 6.01, 5.678], [-0.003, 2.003, 5.678], [6.008, 6.01, 7.079], [2.001, 6.01, 7.079], [2.001, 2.002, 7.079], [6.008, 2.002, 7.079], [6.008, 4.005, 8.518], [2.0, 4.005, 8.518], [2.0, -0.002, 8.518], [6.008, 8.013, 8.518], [4.004, 4.007, 9.905], [-0.003, 4.007, 9.906], [-0.003, -0.0, 9.906], [4.004, -0.0, 9.906], [8.009, 6.011, 11.413], [4.002, 6.011, 11.413], [4.002, 2.004, 11.413], [-0.005, 2.004, 11.413], [6.01, 6.002, 13.404], [6.01, 1.995, 13.404], [2.002, 6.002, 13.404], [2.003, 1.994, 13.404], [0.002, -0.004, 13.474], [4.009, 8.011, 13.474], [4.009, 4.003, 13.474], [0.002, 4.003, 13.474], [6.005, 0.001, 15.537], [1.998, 8.016, 15.537], [6.005, 4.008, 15.537], [1.998, 4.008, 15.537], [3.996, 6.016, 15.586], [8.003, 6.017, 15.586], [8.003, 2.009, 15.586], [3.996, 2.009, 15.586], [8.006, 8.017, 17.683], [8.006, 4.01, 17.683], [3.999, 8.017, 17.683], [3.999, 4.01, 17.683], [1.998, 6.014, 17.682], [1.998, 2.007, 17.682], [6.006, 6.014, 17.682], [6.006, 2.007, 17.681], [1.994, 8.023, 19.811], [1.994, 4.016, 19.811], [6.001, 8.023, 19.811], [6.001, 4.016, 19.811], [8.004, 6.018, 19.811], [8.004, 2.011, 19.811], [3.996, 6.018, 19.811], [3.997, 2.011, 19.811], [6.003, 2.01, 21.941], [6.003, 6.017, 21.941], [1.995, 2.01, 21.941], [1.995, 6.017, 21.941], [8.01, 8.021, 21.948], [8.01, 4.014, 21.947], [4.002, 8.021, 21.947], [4.002, 4.014, 21.948]]}, "structure_relaxed_in_r2scan": {"lattice_angstrom": [[8.015, 0.0, 0.0], [0.0, 8.015, 0.0], [-0.006, 4.0, 39.598]], "species": ["Ga", "Ga", "Ga", "Ga", "Ga", "Ga", "Ga", "Ga", "Ga", "Ga", "Ga", "Ga", "Nb", "Nb", "Nb", "Nb", "Se", "Se", "Se", "Se", "Zn", "Zn", "Zn", "Zn", "Se", "Se", "Se", "Se", "Zn", "Zn", "Zn", "Zn", "Se", "Se", "Se", "Se", "Zn", "Zn", "Zn", "Zn", "Se", "Se", "Se", "Se", "Zn", "Zn", "Zn", "Zn", "Se", "Se", "Se", "Se", "Zn", "Zn", "Zn", "Zn", "Se", "Se", "Se", "Se", "Zn", "Zn", "Zn", "Zn", "Se", "Se", "Se", "Se", "Zn", "Zn", "Zn", "Zn", "Se", "Se", "Se", "Se", "Zn", "Zn", "Zn", "Zn", "Se", "Se", "Se", "Se", "Nb", "Nb", "Nb", "Nb", "Ga", "Ga", "Ga", "Ga", "Ga", "Ga", "Ga", "Ga", "Ga", "Ga", "Ga", "Ga", "Nb", "Nb", "Nb", "Nb", "Ga", "Ga", "Ga", "Ga", "Ga", "Ga", "Ga", "Ga", "Ga", "Ga", "Ga", "Ga", "Nb", "Nb", "Nb", "Nb", "Ga", "Ga", "Ga", "Ga"], "cartesian_positions_angstrom": [[4.008, 2.018, -15.571], [8.015, 6.025, -15.571], [4.008, 6.025, -15.571], [8.015, 2.018, -15.571], [6.011, 0.013, -15.48], [6.011, 4.02, -15.48], [2.004, 0.013, -15.48], [2.004, 4.02, -15.48], [6.013, 6.022, -13.482], [2.006, 2.015, -13.481], [6.013, 2.015, -13.481], [2.006, 6.022, -13.481], [4.009, 0.009, -13.377], [0.002, 4.017, -13.377], [4.009, 4.016, -13.377], [0.002, 0.01, -13.377], [0.003, 6.02, -11.381], [4.01, 6.02, -11.381], [4.01, 2.012, -11.38], [0.003, 2.013, -11.38], [6.014, 6.014, -9.938], [2.007, 6.014, -9.938], [6.014, 2.007, -9.938], [2.007, 2.007, -9.938], [6.012, 8.018, -8.515], [6.012, 4.011, -8.515], [2.005, 8.018, -8.515], [2.005, 4.011, -8.515], [0.002, 4.01, -7.093], [4.009, 0.002, -7.093], [8.016, 0.002, -7.093], [4.009, 4.01, -7.093], [4.008, 6.013, -5.669], [4.008, 2.006, -5.669], [0.0, 6.013, -5.669], [0.0, 2.006, -5.669], [6.011, 2.004, -4.25], [6.011, 6.011, -4.25], [2.004, 2.004, -4.25], [2.004, 6.011, -4.25], [6.011, 4.007, -2.834], [6.011, 8.014, -2.834], [2.004, 4.007, -2.834], [2.004, 8.014, -2.834], [0.0, 8.014, -1.417], [0.0, 4.007, -1.417], [4.007, 8.014, -1.417], [4.007, 4.007, -1.417], [0.0, 2.004, 0.0], [0.0, 6.011, 0.0], [4.007, 2.004, 0.0], [4.007, 6.011, 0.0], [2.004, 6.011, 1.417], [2.004, 2.004, 1.417], [6.011, 6.011, 1.417], [6.011, 2.004, 1.417], [2.004, 8.014, 2.834], [2.004, 4.007, 2.834], [6.011, 8.014, 2.834], [6.011, 4.007, 2.834], [4.007, 4.007, 4.25], [4.007, 8.014, 4.25], [0.0, 4.007, 4.25], [0.0, 0.0, 4.25], [4.005, 6.011, 5.67], [4.005, 2.004, 5.67], [-0.002, 6.011, 5.67], [-0.002, 2.004, 5.67], [6.008, 6.011, 7.095], [2.001, 6.011, 7.095], [2.001, 2.004, 7.095], [6.008, 2.004, 7.095], [6.007, 4.008, 8.518], [2.0, 4.008, 8.517], [2.0, 0.0, 8.518], [6.007, 8.015, 8.518], [4.003, 4.008, 9.942], [-0.004, 4.008, 9.942], [-0.004, 0.001, 9.942], [4.003, 0.001, 9.942], [8.009, 6.012, 11.386], [4.002, 6.012, 11.386], [4.002, 2.005, 11.386], [-0.005, 2.005, 11.386], [6.004, 6.014, 13.383], [6.004, 2.006, 13.383], [1.997, 6.013, 13.383], [1.997, 2.006, 13.383], [-0.006, 0.002, 13.489], [4.001, 8.016, 13.489], [4.001, 4.009, 13.489], [-0.006, 4.009, 13.489], [6.004, 0.003, 15.487], [1.997, 8.017, 15.487], [6.004, 4.01, 15.487], [1.997, 4.01, 15.487], [4.0, 6.011, 15.577], [8.007, 6.011, 15.577], [8.007, 2.004, 15.577], [4.0, 2.004, 15.577], [8.009, 8.018, 17.661], [8.009, 4.01, 17.661], [4.001, 8.018, 17.661], [4.001, 4.01, 17.661], [1.997, 6.014, 17.67], [1.997, 2.006, 17.67], [6.005, 6.014, 17.67], [6.005, 2.006, 17.67], [1.995, 8.02, 19.803], [1.995, 4.013, 19.803], [6.002, 8.02, 19.803], [6.002, 4.013, 19.803], [8.006, 6.017, 19.804], [8.006, 2.009, 19.804], [3.999, 6.016, 19.804], [3.999, 2.009, 19.804], [6.004, 2.008, 21.944], [6.004, 6.016, 21.944], [1.996, 2.008, 21.944], [1.996, 6.016, 21.944], [8.008, 8.02, 21.938], [8.008, 4.012, 21.938], [4.0, 8.02, 21.938], [4.0, 4.012, 21.938]]}}, {"contact_face": "(001)", "contact_strains_percent": [5.7, 5.7], "area_angstrom2": 80.3, "formula": "Ga58Nb16Se46Zn39", "electron_barrier_eV": 1.04, "hole_barrier_eV": 1.25, "interface_energy_J_per_m2": 1.1, "rough_electron_barriers_at_the_semiconductors_upper_and_lower_faces_from_the_field_in_its_middle_eV": [0.69, 1.39], "k_mesh": [4, 4, 1], "largest_force_eV_per_angstrom": 0.141, "relaxation_settled": true, "thickest_mixed_layer_angstrom": 0.5, "contact_atoms": 74, "contact_atoms_over_3.6_angstrom_from_the_semiconductors": 56, "structure_from_the_learned_potential": {"lattice_angstrom": [[4.007, 8.015, 0.0], [-8.015, 4.007, 0.0], [-1.169, 2.902, 40.962]], "species": ["Ga", "Ga", "Ga", "Ga", "Ga", "Nb", "Nb", "Nb", "Nb", "Nb", "Ga", "Ga", "Ga", "Ga", "Se", "Ga", "Ga", "Ga", "Ga", "Ga", "Se", "Se", "Se", "Se", "Se", "Zn", "Zn", "Zn", "Zn", "Se", "Se", "Se", "Se", "Se", "Zn", "Zn", "Zn", "Zn", "Zn", "Se", "Se", "Se", "Se", "Se", "Zn", "Zn", "Zn", "Zn", "Zn", "Se", "Se", "Se", "Se", "Se", "Zn", "Zn", "Zn", "Zn", "Zn", "Se", "Se", "Se", "Se", "Se", "Zn", "Zn", "Zn", "Zn", "Zn", "Se", "Se", "Se", "Se", "Se", "Zn", "Zn", "Zn", "Zn", "Zn", "Se", "Se", "Se", "Se", "Se", "Zn", "Zn", "Zn", "Zn", "Zn", "Se", "Se", "Se", "Se", "Se", "Zn", "Zn", "Zn", "Zn", "Zn", "Se", "Se", "Se", "Se", "Se", "Ga", "Ga", "Ga", "Ga", "Nb", "Ga", "Ga", "Ga", "Ga", "Ga", "Ga", "Ga", "Ga", "Ga", "Ga", "Nb", "Nb", "Nb", "Nb", "Nb", "Ga", "Ga", "Ga", "Ga", "Ga", "Ga", "Ga", "Ga", "Ga", "Ga", "Ga", "Ga", "Ga", "Ga", "Ga", "Nb", "Nb", "Nb", "Nb", "Nb", "Ga", "Ga", "Ga", "Ga", "Ga", "Ga", "Ga", "Ga", "Ga", "Ga", "Ga", "Ga", "Ga", "Ga", "Ga"], "cartesian_positions_angstrom": [[-2.47, 3.962, -15.845], [-0.134, 0.81, -15.513], [-4.822, 7.148, -15.504], [0.644, 6.36, -15.498], [-1.714, 9.617, -15.267], [-4.573, 10.04, -15.431], [0.416, 3.592, -15.399], [1.12, 9.072, -15.288], [-5.426, 4.321, -15.188], [-2.096, 6.973, -15.143], [2.35, 7.548, -13.487], [-3.001, 11.172, -13.374], [-1.288, 2.544, -13.501], [-6.525, 5.947, -13.398], [2.101, 4.593, -13.456], [-1.014, 5.077, -13.424], [-3.602, 5.357, -13.449], [-3.87, 2.836, -13.427], [-0.315, 7.912, -13.018], [-3.316, 8.086, -12.937], [-3.703, 9.974, -11.386], [-0.049, 1.66, -11.445], [-0.054, 6.015, -11.39], [-0.029, 9.82, -11.225], [-4.03, 6.214, -11.214], [-1.949, 6.087, -9.874], [-6.08, 6.089, -9.719], [-2.06, 1.92, -9.682], [-1.954, 9.99, -9.721], [1.97, 4.166, -8.62], [2.026, 7.848, -8.593], [-1.983, 4.032, -8.518], [-6.021, 4.025, -8.446], [-1.994, 7.998, -8.37], [0.093, 4.0, -7.106], [-4.146, 8.009, -7.112], [0.133, 8.003, -7.083], [3.902, 8.022, -7.075], [-3.982, 4.019, -7.053], [0.008, 10.017, -5.664], [-4.011, 6.021, -5.658], [-4.013, 10.01, -5.663], [-0.002, 2.011, -5.661], [0.003, 6.0, -5.657], [2.004, 6.011, -4.25], [-2.004, 2.004, -4.25], [-2.004, 6.011, -4.25], [-2.004, 10.018, -4.25], [-6.011, 6.011, -4.25], [2.004, 8.014, -2.834], [-2.004, 4.007, -2.834], [-2.004, 8.014, -2.834], [-6.011, 4.007, -2.834], [-6.011, 8.014, -2.834], [-4.007, 8.014, -1.417], [0.0, 0.0, -1.417], [0.0, 4.007, -1.417], [0.0, 8.014, -1.417], [-4.007, 4.007, -1.417], [-4.007, 10.018, 0.0], [0.0, 2.004, 0.0], [0.0, 6.011, 0.0], [0.0, 10.018, 0.0], [-4.007, 6.011, 0.0], [-2.004, 6.011, 1.417], [-2.004, 10.018, 1.417], [-6.011, 6.011, 1.417], [2.004, 6.011, 1.417], [-2.004, 2.004, 1.417], [-2.004, 8.014, 2.834], [-6.011, 4.007, 2.834], [-6.011, 8.014, 2.834], [2.004, 8.014, 2.834], [-2.004, 4.007, 2.834], [0.0, 4.007, 4.25], [0.0, 8.014, 4.25], [-4.007, 4.007, 4.25], [-4.007, 8.014, 4.25], [0.0, 0.0, 4.25], [0.001, 6.01, 5.674], [0.015, 10.017, 5.676], [-4.027, 6.012, 5.675], [-4.012, 10.019, 5.674], [-0.002, 2.003, 5.686], [-2.015, 5.993, 7.058], [-1.996, 10.035, 7.058], [2.002, 6.011, 7.088], [-1.998, 1.977, 7.106], [-6.021, 6.035, 7.106], [-2.008, 8.014, 8.446], [-2.032, 4.003, 8.512], [-5.99, 4.01, 8.513], [2.056, 7.988, 8.549], [1.945, 4.032, 8.548], [-0.017, 8.003, 9.841], [-3.999, 8.034, 9.845], [-4.01, 4.01, 9.951], [-0.089, 3.955, 9.982], [-7.933, 4.062, 9.985], [0.066, 9.934, 11.305], [-4.082, 6.097, 11.305], [-0.098, 6.055, 11.406], [-3.913, 9.977, 11.411], [-0.004, 2.006, 11.442], [-2.184, 6.399, 12.828], [-1.829, 9.632, 12.835], [2.046, 8.885, 12.874], [-6.064, 7.152, 12.883], [2.0, 6.017, 13.033], [3.55, 7.285, 14.953], [0.441, 4.765, 14.95], [-2.704, 2.34, 14.902], [-5.321, 5.686, 14.917], [-5.667, 2.95, 14.934], [-2.373, 5.076, 14.929], [-4.837, 8.562, 15.027], [0.817, 7.484, 15.02], [-2.019, 8.013, 14.95], [-0.004, 2.012, 15.054], [-4.009, 4.015, 16.94], [-6.402, 7.233, 17.167], [-0.861, 6.439, 17.085], [-3.154, 9.612, 17.09], [-1.62, 0.802, 17.163], [-6.833, 4.41, 17.041], [-1.187, 3.628, 17.02], [-3.647, 6.81, 16.913], [2.001, 6.022, 17.078], [-0.373, 9.238, 16.9], [-5.614, 2.8, 19.162], [0.003, 2.035, 19.231], [-2.424, 5.235, 19.154], [-4.802, 8.406, 19.22], [0.764, 7.644, 19.182], [-5.218, 5.645, 19.204], [0.406, 4.814, 19.211], [-2.023, 8.032, 19.174], [-4.406, 11.231, 19.215], [-2.828, 2.422, 19.163], [-1.209, 3.634, 21.321], [-3.633, 6.824, 21.405], [2.009, 6.022, 21.377], [-0.415, 9.227, 21.322], [-6.8, 4.428, 21.376], [-4.021, 4.015, 21.243], [-6.424, 7.226, 21.355], [-0.807, 6.428, 21.245], [-3.211, 9.642, 21.293], [-1.603, 0.819, 21.27], [-2.82, 2.402, 23.396], [-5.307, 5.498, 23.492], [0.363, 4.839, 23.425], [-1.92, 8.033, 23.385], [-4.388, 11.332, 23.485], [-2.397, 5.14, 23.359], [-4.825, 8.525, 23.42], [0.803, 7.654, 23.397], [-5.653, 2.829, 23.471], [-0.028, 2.035, 23.451]]}, "structure_relaxed_in_r2scan": {"lattice_angstrom": [[4.007, 8.015, 0.0], [-8.015, 4.007, 0.0], [-1.152, 2.945, 40.959]], "species": ["Ga", "Ga", "Ga", "Ga", "Ga", "Nb", "Nb", "Nb", "Nb", "Nb", "Ga", "Ga", "Ga", "Ga", "Se", "Ga", "Ga", "Ga", "Ga", "Ga", "Se", "Se", "Se", "Se", "Se", "Zn", "Zn", "Zn", "Zn", "Se", "Se", "Se", "Se", "Se", "Zn", "Zn", "Zn", "Zn", "Zn", "Se", "Se", "Se", "Se", "Se", "Zn", "Zn", "Zn", "Zn", "Zn", "Se", "Se", "Se", "Se", "Se", "Zn", "Zn", "Zn", "Zn", "Zn", "Se", "Se", "Se", "Se", "Se", "Zn", "Zn", "Zn", "Zn", "Zn", "Se", "Se", "Se", "Se", "Se", "Zn", "Zn", "Zn", "Zn", "Zn", "Se", "Se", "Se", "Se", "Se", "Zn", "Zn", "Zn", "Zn", "Zn", "Se", "Se", "Se", "Se", "Se", "Zn", "Zn", "Zn", "Zn", "Zn", "Se", "Se", "Se", "Se", "Se", "Ga", "Ga", "Ga", "Ga", "Nb", "Ga", "Ga", "Ga", "Ga", "Ga", "Ga", "Ga", "Ga", "Ga", "Ga", "Nb", "Nb", "Nb", "Nb", "Nb", "Ga", "Ga", "Ga", "Ga", "Ga", "Ga", "Ga", "Ga", "Ga", "Ga", "Ga", "Ga", "Ga", "Ga", "Ga", "Nb", "Nb", "Nb", "Nb", "Nb", "Ga", "Ga", "Ga", "Ga", "Ga", "Ga", "Ga", "Ga", "Ga", "Ga", "Ga", "Ga", "Ga", "Ga", "Ga"], "cartesian_positions_angstrom": [[-2.465, 3.965, -15.866], [-0.182, 0.847, -15.51], [-4.743, 7.118, -15.5], [0.657, 6.39, -15.492], [-1.7, 9.662, -15.168], [-4.59, 10.036, -15.402], [0.467, 3.678, -15.402], [1.078, 9.086, -15.31], [-5.455, 4.343, -15.203], [-2.011, 7.061, -15.065], [2.283, 7.571, -13.452], [-3.04, 11.236, -13.346], [-1.295, 2.575, -13.527], [-6.532, 5.996, -13.434], [2.089, 4.62, -13.434], [-1.05, 5.083, -13.383], [-3.612, 5.388, -13.428], [-3.828, 2.896, -13.412], [-0.326, 7.851, -12.926], [-3.277, 8.116, -12.918], [-3.694, 9.994, -11.394], [-0.042, 1.638, -11.485], [-0.06, 5.94, -11.322], [-0.035, 9.793, -11.251], [-4.023, 6.258, -11.178], [-1.971, 6.048, -9.846], [-6.042, 6.083, -9.7], [-2.069, 1.89, -9.698], [-1.954, 9.981, -9.722], [1.964, 4.162, -8.6], [2.021, 7.828, -8.585], [-1.993, 3.992, -8.506], [-6.023, 4.015, -8.445], [-1.994, 7.987, -8.368], [0.087, 3.988, -7.1], [-4.144, 8.006, -7.11], [0.128, 7.995, -7.083], [3.895, 8.016, -7.077], [-3.984, 4.008, -7.046], [0.007, 10.008, -5.66], [-4.01, 6.016, -5.658], [-4.013, 10.008, -5.662], [-0.002, 2.0, -5.658], [0.002, 5.992, -5.656], [2.004, 6.011, -4.25], [-2.004, 2.004, -4.25], [-2.004, 6.011, -4.25], [-2.004, 10.018, -4.25], [-6.011, 6.011, -4.25], [2.004, 8.014, -2.834], [-2.004, 4.007, -2.834], [-2.004, 8.014, -2.834], [-6.011, 4.007, -2.834], [-6.011, 8.014, -2.834], [-4.007, 8.014, -1.417], [0.0, 0.0, -1.417], [0.0, 4.007, -1.417], [0.0, 8.014, -1.417], [-4.007, 4.007, -1.417], [-4.007, 10.018, 0.0], [0.0, 2.004, 0.0], [0.0, 6.011, 0.0], [0.0, 10.018, 0.0], [-4.007, 6.011, 0.0], [-2.004, 6.011, 1.417], [-2.004, 10.018, 1.417], [-6.011, 6.011, 1.417], [2.004, 6.011, 1.417], [-2.004, 2.004, 1.417], [-2.004, 8.014, 2.834], [-6.011, 4.007, 2.834], [-6.011, 8.014, 2.834], [2.004, 8.014, 2.834], [-2.004, 4.007, 2.834], [0.0, 4.007, 4.25], [0.0, 8.014, 4.25], [-4.007, 4.007, 4.25], [-4.007, 8.014, 4.25], [0.0, 0.0, 4.25], [0.01, 6.01, 5.674], [0.025, 10.019, 5.675], [-4.032, 6.011, 5.675], [-4.017, 10.02, 5.674], [0.0, 2.004, 5.684], [-2.013, 5.982, 7.044], [-1.994, 10.048, 7.045], [2.004, 6.012, 7.106], [-1.992, 1.967, 7.114], [-6.023, 6.049, 7.115], [-2.005, 8.015, 8.411], [-2.013, 4.0, 8.509], [-6.002, 4.016, 8.51], [2.065, 7.99, 8.566], [1.943, 4.034, 8.565], [-0.032, 7.981, 9.825], [-3.975, 8.052, 9.828], [-4.008, 4.01, 9.91], [-0.092, 3.929, 10.018], [-7.922, 4.087, 10.021], [0.035, 9.94, 11.273], [-4.045, 6.092, 11.275], [-0.096, 6.05, 11.386], [-3.909, 9.982, 11.391], [-0.001, 2.006, 11.496], [-2.15, 6.273, 12.818], [-1.855, 9.756, 12.825], [1.938, 8.839, 12.786], [-5.953, 7.198, 12.788], [2.002, 6.016, 13.039], [3.534, 7.292, 14.917], [0.475, 4.745, 14.921], [-2.676, 2.308, 14.827], [-5.335, 5.721, 14.829], [-5.724, 2.999, 14.934], [-2.295, 5.03, 14.935], [-4.778, 8.555, 14.982], [0.773, 7.487, 14.981], [-2.005, 8.014, 14.888], [0.003, 2.012, 15.166], [-4.007, 4.015, 16.945], [-6.411, 7.233, 17.176], [-0.844, 6.402, 17.101], [-3.173, 9.643, 17.106], [-1.599, 0.794, 17.171], [-6.82, 4.42, 17.051], [-1.193, 3.61, 17.046], [-3.643, 6.81, 16.751], [2.003, 6.02, 17.001], [-0.368, 9.237, 16.744], [-5.598, 2.781, 19.151], [-0.001, 2.006, 19.231], [-2.426, 5.253, 19.156], [-4.785, 8.422, 19.19], [0.774, 7.631, 19.167], [-5.194, 5.646, 19.173], [0.408, 4.819, 19.201], [-2.02, 8.023, 19.15], [-4.414, 11.218, 19.209], [-2.824, 2.401, 19.16], [-1.216, 3.614, 21.346], [-3.618, 6.823, 21.387], [2.017, 6.015, 21.404], [-0.41, 9.227, 21.342], [-6.793, 4.42, 21.371], [-4.017, 4.014, 21.212], [-6.425, 7.222, 21.269], [-0.797, 6.428, 21.216], [-3.204, 9.63, 21.285], [-1.595, 0.807, 21.247], [-2.81, 2.391, 23.41], [-5.282, 5.522, 23.479], [0.345, 4.848, 23.448], [-1.885, 8.002, 23.389], [-4.345, 11.324, 23.507], [-2.447, 5.128, 23.365], [-4.886, 8.47, 23.416], [0.846, 7.659, 23.399], [-5.654, 2.839, 23.478], [0.001, 2.053, 23.46]]}}], "notes_on_the_results": {"notes": ["in cells 1 and 2 the two interfaces together are rich in the semiconductor's anions, as the search could choose among a face's endings and add atoms; a real contact with fewer to draw on could have another barrier", "the search could add or remove atoms at the chemical potentials given, as if from a reservoir, and the interface energy includes what that gained; had the two crystals been their only source, with pure elements left over, the same cells would give 1.83 J/m², or less if those elements reacted in turn", "the calculated gap is 0.2 to 0.4 eV narrower than the measured one"]}, "run_times": ["structure search with the learned potential PET-MAD, 3 runs (124 to 159 atoms): 545 to 928 s each on 16 vCPUs (AMD EPYC).", "r²SCAN relaxation in our DFT code, 2 runs (124 to 159 atoms): 161 to 523 s each on 16 vCPUs (AMD EPYC).", "r²SCAN single point in our DFT code (124 atoms): 591 s on 16 vCPUs (AMD EPYC).", "r²SCAN single point in our DFT code (159 atoms): 242 s on 60 vCPUs (AMD EPYC)."]}